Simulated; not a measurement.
{"formula": "Sr5V3O12(O2)", "space_group": "P6_3/m", "property": "Bader charges", "method": {"name": "r²SCAN, with Bader's analysis of the density", "program": "our DFT code", "known_error": "In our tests on over 100 crystals, our DFT code's and VASP's mean charges of an element differed by 0.01 e in the median, and by about 0.3 e at most, in perchlorates, where our DFT code's match a calculation with all the electrons."}, "notes": ["Sites are numbered by element in the order of the structure's list, and are given only where an element's atoms differ by 0.05 e or more.", "A Bader charge is not an oxidation state: in a salt it's usually smaller, and in an alloy it also counts how the atoms share the space.", "Our own script averages the atoms' charges, and gives any maximum of the density on a bond between two like atoms of a non-metal or metalloid to those atoms.", "Electrons between the atoms, as in an electride, count as an atom's unless the density has a maximum there.", "The remaining notes are on the crystal's structure and ground state.", "r²SCAN can give a metal moments that are too large, or that the real one lacks, and can choose the wrong order."], "caution": "The crystal's structure or ground state is in some doubt; see the notes after the results.", "structure": {"cell": {"a": 10.075, "c": 7.379}, "sites": [["Sr", "4f", "1/3", "2/3", 0.0013], ["Sr", "6h", 0.0067, 0.2504, 0.25], ["V", "6h", 0.4015, 0.3695, 0.25], ["O", "4e", 0, 0, 0.0897], ["O", "6h", 0.1637, 0.68, 0.25], ["O", "6h", 0.5286, 0.127, 0.25], ["O", "12i", 0.0937, 0.3457, 0.5663]], "relaxed_in": "r²SCAN", "starting_structure": "a guess, made by putting other elements into another crystal's structure, and relaxing or resizing it with learned potentials"}, "values": {"mean_charges_e": {"Sr": 1.67, "V": 2.22, "O": -1.07}, "charges_of_unlike_sites_e": {"O1": -0.43, "O2": -1.2, "O3": -1.21, "O4": -1.15}, "mean_basin_volumes_Å3": {"Sr": 16.8, "V": 7.5, "O": 15.6}}, "ground_state": {"method": "r²SCAN", "program": "our DFT code", "energy_above_hull_meV_per_atom": 0, "magnetic_order": "ferromagnetic", "kind_of_order_is_decided_in_this_method": false}, "notes_on_the_results": {"notes": ["The remaining notes are on the crystal's structure and ground state.", "The magnetic order is undecided, since the runs disagree on how the lowest states rank.", "The crystal's O₂ or O₃ groups have unpaired electrons, which r²SCAN spreads into a band. The superoxides of K, Rb and Cs are really insulators (Kováčik et al., 2012, arXiv:1206.1423), and this crystal may well be one too."]}, "run_times": {"this_property": ["Our DFT code, r²SCAN single point with Bader charges (44 atoms, 175 k-points, spin-polarised): 53 s on 16 vCPUs (AMD EPYC)."]}}